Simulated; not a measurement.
{"material": "Os(0001) on IrSi(011) (MnP structure)", "family": "metal films on silicides and a germanide", "design": {"metal": "Os(0001)", "substrate": "IrSi(011)"}, "interface": "Os(0001) on IrSi(011) (MnP structure)", "metal_structure": "hcp", "model": "A clean film on a clean face, at 0 K. It is strained to a common cell with at least six of its atoms to a layer, and never to a smaller one or a multiple of that, even where the two lattices match, so it usually meets the face at many different sites. The work of adhesion is the work to part them, or twice the metal's surface energy if that is less. The contact angle follows from it by the Young–Dupré equation.", "method": "r²SCAN+rVV10 with PAW at 450 eV, in the DFT code. The learned potential PET-MAD searched for the face's reconstruction and the film's placing, and DFT relaxed the lowest that it found, with the ceramic's lower half held and the film's outer layers rigid. There is no dipole correction. Each material's crystal and surface energy, and an insulator's band edges, were calculated once beforehand, and aren't among this design's timed runs.", "check_against_measurements": {"summary": "No measurement of wetting was found for these crystals, so the values are unchecked. On insulating oxides and halides, the same method's changes were 0.73 J/m² off, against 0.84 for predicting none.", "properties": {}}, "work_of_adhesion_J_per_m2": 4.16, "work_to_part_J_per_m2": 4.16, "work_to_part_before_sides_relax_J_per_m2": 4.66, "work_to_part_by_PET_MAD_J_per_m2": 3.25, "given_back_as_sides_relax_J_per_m2": {"film": 0.12, "ceramic": 0.39}, "contact_angle_degrees": 82, "metal_surface_energy_J_per_m2": 3.64, "ceramic_surface_energy_mean_of_both_faces_J_per_m2": 2.0, "first_layer_above_highest_ceramic_atom_angstrom": 1.91, "first_layer_to_nearest_ceramic_atom": {"Os–Si": {"least_angstrom": 2.28, "mean_angstrom": 2.68, "film_atoms": 12, "film_atoms_near_the_least": 6, "near_means_within_angstrom": 0.35}, "Os–Ir": {"least_angstrom": 2.7, "mean_angstrom": 2.83, "film_atoms": 12, "film_atoms_near_the_least": 12, "near_means_within_angstrom": 0.35}}, "in_the_top_angstrom_of_a_cell_of_the_bare_face": "2 Si and 4 Ir", "area_angstrom2": 78.1, "film_principal_strains": [0.0138, -0.0059], "angle_as_laid_between_film_shortest_in_plane_bond_and_face_shortest_repeat_degrees": 0.0, "k_mesh": [5, 2, 1], "crystals": ["IrSi is indexed in Pnma, with a = 5.536 Å, b = 3.232 Å, c = 6.268 Å, as DFT relaxed it. It started from the Crystallography Open Database's entry 1527672, which PET-MAD relaxed first."], "structure_relaxed_by_PET_MAD": {"cell_angstrom": [[5.536, 0.0, 0.0], [0.0, 14.104, 0.0], [0.0, 0.0, 26.582]], "elements": ["Si", "Si", "Si", "Si", "Ir", "Ir", "Ir", "Ir", "Ir", "Ir", "Ir", "Ir", "Si", "Si", "Si", "Si", "Si", "Si", "Si", "Si", "Ir", "Ir", "Ir", "Ir", "Ir", "Ir", "Ir", "Ir", "Si", "Si", "Si", "Si", "Si", "Si", "Si", "Si", "Ir", "Ir", "Ir", "Ir", "Ir", "Ir", "Ir", "Ir", "Si", "Si", "Si", "Si", "Os", "Os", "Os", "Os", "Os", "Os", "Os", "Os", "Os", "Os", "Os", "Os", "Os", "Os", "Os", "Os", "Os", "Os", "Os", "Os", "Os", "Os", "Os", "Os", "Os", "Os", "Os", "Os", "Os", "Os", "Os", "Os", "Os", "Os", "Os", "Os", "Os", "Os", "Os", "Os", "Os", "Os", "Os", "Os", "Os", "Os", "Os", "Os"], "positions_angstrom": [[4.542, 5.687, 5.501], [4.542, 12.739, 5.501], [3.764, 2.162, 5.5], [3.764, 9.214, 5.5], [0.044, 0.661, 6.12], [0.044, 7.713, 6.12], [2.728, 4.188, 6.122], [2.728, 11.24, 6.122], [5.46, 3.663, 6.328], [5.46, 10.715, 6.328], [2.848, 0.137, 6.325], [2.848, 7.189, 6.325], [1.053, 5.709, 6.996], [1.053, 12.761, 6.996], [1.719, 2.183, 6.997], [1.719, 9.235, 6.997], [4.516, 0.158, 8.15], [4.516, 7.21, 8.15], [3.79, 3.684, 8.152], [3.79, 10.736, 8.152], [0.01, 2.192, 8.902], [0.01, 9.244, 8.902], [2.758, 5.718, 8.902], [2.758, 12.77, 8.902], [5.536, 5.264, 9.093], [5.531, 12.272, 9.153], [2.777, 1.666, 9.206], [2.766, 8.766, 9.186], [1.026, 0.16, 10.023], [1.014, 7.245, 10.03], [1.732, 3.752, 9.832], [1.737, 10.803, 9.958], [3.84, 5.314, 10.987], [3.804, 12.432, 11.072], [4.543, 1.669, 11.006], [4.509, 8.796, 11.051], [0.059, 3.832, 11.622], [-0.036, 10.879, 11.963], [2.814, 0.263, 12.258], [2.757, 7.272, 11.882], [5.507, 6.737, 12.226], [5.542, 13.981, 12.198], [2.866, 3.151, 11.807], [2.78, 10.277, 12.051], [0.98, 2.008, 12.652], [1.008, 8.817, 12.681], [1.893, 5.135, 12.582], [1.703, 12.308, 12.702], [4.109, 1.063, 14.592], [6.885, 0.973, 14.674], [5.468, 3.426, 14.553], [4.101, 5.789, 14.613], [8.254, 3.429, 14.576], [6.762, 5.819, 14.69], [5.452, 8.083, 14.69], [4.133, 10.476, 14.578], [8.26, 8.112, 14.605], [6.878, 10.482, 14.586], [5.479, 12.767, 14.65], [8.351, 12.862, 14.698], [5.466, 0.278, 16.751], [8.286, 0.31, 16.784], [6.858, 2.641, 16.698], [5.451, 4.976, 16.742], [4.103, 2.652, 16.698], [8.236, 4.981, 16.741], [6.882, 7.371, 16.764], [5.484, 9.713, 16.739], [4.065, 7.331, 16.766], [8.263, 9.699, 16.717], [6.885, 12.038, 16.753], [4.119, 12.01, 16.772], [4.098, 1.069, 18.926], [6.866, 1.069, 18.926], [5.482, 3.42, 18.926], [4.098, 5.77, 18.926], [8.25, 3.42, 18.926], [6.866, 5.77, 18.926], [5.482, 8.121, 18.926], [4.098, 10.471, 18.926], [8.25, 8.121, 18.926], [6.866, 10.471, 18.926], [5.482, 12.822, 18.926], [8.25, 12.822, 18.926], [5.482, 0.285, 21.082], [8.25, 0.285, 21.082], [6.866, 2.636, 21.082], [5.482, 4.987, 21.082], [4.098, 2.636, 21.082], [8.25, 4.987, 21.082], [6.866, 7.337, 21.082], [5.482, 9.688, 21.082], [4.098, 7.337, 21.082], [8.25, 9.688, 21.082], [6.866, 12.038, 21.082], [4.098, 12.038, 21.082]]}, "structure_relaxed_by_DFT": {"cell_angstrom": [[5.536, 0.0, 0.0], [0.0, 14.104, 0.0], [0.0, 0.0, 26.582]], "elements": ["Si", "Si", "Si", "Si", "Ir", "Ir", "Ir", "Ir", "Ir", "Ir", "Ir", "Ir", "Si", "Si", "Si", "Si", "Si", "Si", "Si", "Si", "Ir", "Ir", "Ir", "Ir", "Ir", "Ir", "Ir", "Ir", "Si", "Si", "Si", "Si", "Si", "Si", "Si", "Si", "Ir", "Ir", "Ir", "Ir", "Ir", "Ir", "Ir", "Ir", "Si", "Si", "Si", "Si", "Os", "Os", "Os", "Os", "Os", "Os", "Os", "Os", "Os", "Os", "Os", "Os", "Os", "Os", "Os", "Os", "Os", "Os", "Os", "Os", "Os", "Os", "Os", "Os", "Os", "Os", "Os", "Os", "Os", "Os", "Os", "Os", "Os", "Os", "Os", "Os", "Os", "Os", "Os", "Os", "Os", "Os", "Os", "Os", "Os", "Os", "Os", "Os"], "positions_angstrom": [[4.542, 5.687, 5.501], [4.542, 12.739, 5.501], [3.764, 2.162, 5.5], [3.764, 9.214, 5.5], [0.044, 0.661, 6.12], [0.044, 7.713, 6.12], [2.728, 4.188, 6.122], [2.728, 11.24, 6.122], [5.46, 3.663, 6.328], [5.46, 10.715, 6.328], [2.848, 0.137, 6.325], [2.848, 7.189, 6.325], [1.053, 5.709, 6.996], [1.053, 12.761, 6.996], [1.719, 2.183, 6.997], [1.719, 9.235, 6.997], [4.516, 0.158, 8.15], [4.516, 7.21, 8.15], [3.79, 3.684, 8.152], [3.79, 10.736, 8.152], [0.01, 2.192, 8.902], [0.01, 9.244, 8.902], [2.758, 5.718, 8.902], [2.758, 12.77, 8.902], [5.532, 5.266, 9.091], [5.518, 12.262, 9.133], [2.778, 1.668, 9.203], [2.777, 8.776, 9.245], [1.019, 0.154, 9.992], [1.015, 7.248, 9.996], [1.733, 3.754, 9.777], [1.71, 10.818, 9.921], [3.807, 5.287, 10.972], [3.803, 12.419, 11.062], [4.544, 1.629, 10.983], [4.534, 8.762, 11.052], [0.042, 3.832, 11.536], [-0.038, 10.898, 11.932], [2.81, 0.254, 12.226], [2.783, 7.211, 11.945], [5.532, 6.72, 12.216], [5.557, 13.992, 12.19], [2.849, 3.095, 11.73], [2.776, 10.196, 11.954], [0.949, 2.035, 12.612], [1.014, 8.816, 12.642], [1.887, 5.044, 12.56], [1.72, 12.279, 12.639], [4.101, 1.064, 14.535], [6.906, 0.995, 14.6], [5.442, 3.456, 14.491], [4.098, 5.823, 14.522], [8.274, 3.424, 14.508], [6.781, 5.836, 14.621], [5.445, 8.073, 14.623], [4.119, 10.499, 14.509], [8.277, 8.147, 14.546], [6.89, 10.489, 14.496], [5.472, 12.77, 14.593], [8.349, 12.874, 14.625], [5.48, 0.292, 16.669], [8.278, 0.319, 16.708], [6.862, 2.651, 16.628], [5.458, 5.0, 16.662], [4.096, 2.652, 16.634], [8.242, 4.987, 16.666], [6.884, 7.382, 16.691], [5.476, 9.722, 16.658], [4.058, 7.342, 16.682], [8.264, 9.714, 16.658], [6.879, 12.046, 16.676], [4.118, 12.023, 16.689], [4.098, 1.077, 18.803], [6.866, 1.077, 18.803], [5.482, 3.428, 18.803], [4.098, 5.779, 18.803], [8.25, 3.428, 18.803], [6.866, 5.779, 18.803], [5.482, 8.129, 18.803], [4.098, 10.48, 18.803], [8.25, 8.129, 18.803], [6.866, 10.48, 18.803], [5.482, 12.83, 18.803], [8.25, 12.83, 18.803], [5.482, 0.294, 20.958], [8.25, 0.294, 20.958], [6.866, 2.644, 20.958], [5.482, 4.995, 20.958], [4.098, 2.644, 20.958], [8.25, 4.995, 20.958], [6.866, 7.346, 20.958], [5.482, 9.696, 20.958], [4.098, 7.346, 20.958], [8.25, 9.696, 20.958], [6.866, 12.047, 20.958], [4.098, 12.047, 20.958]]}, "notes_on_the_results": {"warnings": ["The ceramic itself would cleave for less than the work of adhesion, at 4.00 J/m²."]}, "run_times": ["search of a film's placings with PET-MAD (96 atoms): 90 s on 16 vCPUs (AMD EPYC).", "r²SCAN+rVV10 relaxation of a slab, 5 runs (48 to 96 atoms): 105 to 719 s each on 16 vCPUs (AMD EPYC, Intel Xeon)."]}